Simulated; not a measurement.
{"formula": "WPt2Ge3", "space_group": "Pmc2_1", "property": "relaxed structure and formation energy", "method": {"name": "r²SCAN", "program": "our DFT code", "known_error": "On alloys and other crystals with few anions or none in our tests, it missed measured formation enthalpies by 0.05 eV per atom and volumes by 1.5% on average. Its competing phases and elements may have used any of our builds. Put on one zero, their energies agreed within 0.13 meV per atom in nine of ten, but about one magnetic run in fifty ended in another state."}, "notes": ["A learned potential took the relaxation's first steps, and DFT finished it. No distortion of lower symmetry was looked for, except any that an order of spins or orbitals brings, so the crystal may be unstable against one.", "The values with spin–orbit coupling rest on a further run, with no atom moved. All the others leave it out. In our tests on six compounds, our DFT code and VASP differed by 0.01 eV per atom on average in the coupling's effect on the formation energy.", "The hull is built from a list of measured and predicted phases of these elements, in the same method. Most of those were relaxed by a learned potential and then loosely by DFT, which in a few left the potential's cell as it was.", "In our tests the cohesive energies of 22 transition metals missed by 0.4 eV per atom on average, and a compound carries its elements' errors in proportion.", "The states at the Fermi level are averaged over about 0.1 eV.", "A label such as Pt1 counts that element's sites, in the structure's order.", "The formation energy is relative to bcc W, fcc Pt and diamond Ge.", "Our list of phases has no other structure of this formula, so none was compared."], "structure": {"cell": {"a": 3.626, "b": 9.376, "c": 5.628}, "sites": [["W", "2a", 0, 0.1046, 0], ["Pt", "2a", 0, 0.2095, 0.4939], ["Pt", "2b", 0.5, 0.4646, 0.4989], ["Ge", "2a", 0, 0.3789, 0.8298], ["Ge", "2b", 0.5, 0.0637, 0.6772], ["Ge", "2b", 0.5, 0.2768, 0.1841]], "relaxed_in": "r²SCAN", "before_relaxation": {"source": "a calculated one from the Alexandria database", "space_group": "Pmc2_1", "cell": {"a": 3.684, "b": 9.422, "c": 5.651}, "sites": [["W", "2a", 0, 0.1034, 0], ["Pt", "2a", 0, 0.2088, 0.4926], ["Pt", "2b", 0.5, 0.463, 0.5013], ["Ge", "2a", 0, 0.3803, 0.8296], ["Ge", "2b", 0.5, 0.0642, 0.6782], ["Ge", "2b", 0.5, 0.2757, 0.1839]]}}, "values": {"formation_energy_eV_per_atom": -0.263, "energy_above_hull_meV_per_atom": 77, "cohesive_energy_eV_per_atom": 5.42, "band_gap_eV": 0.0, "states_at_fermi_level_per_eV_per_atom": 0.2, "unenhanced_sommerfeld_coefficient_mJ_per_K2_per_mol_of_atoms": 0.46, "density_g_per_cm3": 13.75, "volume_Å3_per_atom": 15.94, "magnetic_order": "none", "formation_energy_with_spin_orbit_eV_per_atom": -0.231, "band_gap_with_spin_orbit_eV": 0.0, "states_at_fermi_level_with_spin_orbit_per_eV_per_atom": 0.2, "dimensions_of_bonding": 3, "is_polar": true, "nearest_neighbours_Å": {"Pt–Ge": 2.47, "W–Ge": 2.59}, "neighbours": {"W": "7 Ge at 2.59 to 2.74 Å, 3 Pt (2 at 2.95 and 1 at 3.01 Å) and 2 W at 3.43 Å", "Pt1": "5 Ge (1 at 2.47, 2 at 2.49 and 2 at 2.59 Å), 3 W (2 at 2.95 and 1 at 3.01 Å) and 2 Pt at 3.00 Å", "Pt2": "6 Ge at 2.50 to 2.72 Å and 4 Pt (2 at 2.89 and 2 at 3.00 Å)", "Ge1": "5 Pt (1 at 2.47, 2 at 2.52 and 2 at 2.72 Å), 1 W at 2.74 Å and 2 Ge at 2.86 Å", "Ge2": "2 Pt at 2.49 Å and 4 W (2 at 2.59 and 2 at 2.60 Å)", "Ge3": "4 Pt (1 at 2.50, 2 at 2.59 and 1 at 2.64 Å), 2 W at 2.64 Å and 2 Ge at 2.86 Å"}, "lowest_mixture_of_other_formulas": [{"formula": "Pt2Ge3", "space_group": "Pnma", "share_of_atoms": 0.833, "formation_energy_eV_per_atom": -0.408, "structure_is_from": "the Materials Project"}, {"formula": "W", "share_of_atoms": 0.167}], "energy_above_that_mixture_meV_per_atom": 77}, "notes_on_the_results": {"notes": ["No lower state came from starting with parallel spins."]}, "run_times": {"relaxation_and_ground_state": ["The learned potential PET-MAD, first guess at the structure, which DFT may not use (12 atoms): 10 s on 4 vCPUs (AMD EPYC).", "Our DFT code, r²SCAN single point, 5 runs (12 atoms): from 24 s (180 k-points, light settings) to 62 s (462 k-points) on 4 vCPUs (Intel Xeon), summing to 3.5 min.", "Our DFT code, r²SCAN relaxation, 2 runs (12 atoms): 11 s (192 k-points, 6 steps) and 17 s (462 k-points, 4 steps) on 16 vCPUs (AMD EPYC).", "Our DFT code, r²SCAN single point with band energies (12 atoms, 240 k-points, bands at 219 k-points): 21 s on 16 vCPUs (AMD EPYC).", "Our DFT code, r²SCAN single point with density of states (12 atoms, 120 k-points, 960-point k-mesh for the density of states): 11 s on 16 vCPUs (AMD EPYC).", "Our DFT code, r²SCAN+SOC single point with density of states (12 atoms, 120 k-points, 960-point k-mesh for the density of states): 44 s on 16 vCPUs (AMD EPYC).", "Together these used 42 vCPU-minutes."]}}